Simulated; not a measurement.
{"material": "amorphous Zn₀.₆Al₀.₄O₁.₂ on Si₃Ge", "family": "amorphous insulators on silicon, germanium and other cubic channels", "design": {"channel": "Si3Ge", "host": "Zn", "guest": "Al", "share": 0.4, "nitrogen": 0}, "what": "one cell of amorphous Zn₀.₆Al₀.₄O₁.₂", "formula": "Al24Zn36O72", "method": "Quenched from the melt with the learned potential PET-MAD, which also gave the vibrations, and relaxed with its cell in r²SCAN (our DFT code). The gap with vibrations is from one snapshot, so its difference from the gap at rest is noisy. A gap is at Γ. It passes over one filled level for every 20 anions, and up to as many empty ones that are spread over fewer than ten atoms. The optical permittivity is from r²SCAN in VASP.", "check_against_measurements": {"summary": "This method failed its check, against internal photoemission from one group on 12 channels and photoemission from seven groups on silicon. Between channels, a change in the insulator's conduction edge over the channel's valence edge was 0.68 eV off (root mean square), where 0.5 was allowed and predicting no change gives 0.70. A change of insulator was 0.69 eV off for electrons, against 0.64, and 0.87 for holes, against 0.92. Without silica, both were about twice as far off as predicting no change. Against internal photoemission, the conduction edges of insulators other than silica lay 0.5 eV too low on silicon, on average, and 0.5 eV too high on germanium. Barriers for holes were 0.7 eV too high on average, and Al₂O₃'s and HfO₂'s on silicon 0.9 to 2.3 eV too high. Nine of the alloy channels weren't compared, SiGe among them. The channel's gap, which the barrier for electrons subtracts, is unchecked, as are the density, the permittivity and the bonds.", "properties": {}}, "caveats": ["By our own rule, a cell is partly crystallised if its cations' strongest Bragg peak is over half a perfect crystal's. Glassy ones have 0.15 to 0.4 of it, and some lie between.", "The hybrid's gaps of these glasses can miss those of real films by about 2 eV either way. Silica's is 9.9 eV against a measured 8.9 (Afanas'ev and Stesmans, 2000)."], "quench_ps": 14.7, "partly_crystallised": false, "density_g_cm3": 3.638, "optical_permittivity_zz": 2.848, "gap_ev": {"r2scan": 2.197, "hse06": 3.42, "dielectric_dependent_pbe0": 5.15, "dielectric_dependent_pbe0_with_vibrations": 4.819}, "cations": {"Al": {"anions_around": 4.125, "median_bond_angstrom": 1.776}, "Zn": {"anions_around": 3.694, "median_bond_angstrom": 1.943}}, "largest_force_left_ev_angstrom": 0.054, "structure_from_learned_potential": {"lattice_angstrom": [[12.387, 0.0, 0.0], [0.0, 12.387, 0.0], [0.0, 0.0, 12.387]], "sites_fractional": [["Zn", 0.5857, 0.5474, 0.4697], ["Al", 0.4016, 0.6312, 0.153], ["O", 0.5711, 0.348, 0.912], ["O", 0.2186, 0.3443, 0.488], ["O", 0.7173, 0.3595, 0.7436], ["O", 0.1259, 0.306, 0.696], ["Zn", 0.1256, 0.2166, 0.3397], ["Zn", 0.1685, 0.6285, 0.2566], ["Al", 0.3798, 0.2207, 0.3137], ["O", 0.5207, 0.8274, 0.6153], ["O", 0.4885, 0.3899, 0.6279], ["Al", 0.3372, 0.8858, 0.4154], ["O", 0.6898, 0.0156, 0.6799], ["Zn", 0.5213, 0.4441, 0.025], ["O", 0.2563, 0.6313, 0.1265], ["O", 0.9481, 0.3458, 0.1398], ["Zn", 0.1515, 0.8131, 0.4267], ["O", 0.5708, 0.3985, 0.4144], ["Al", 0.1938, 0.562, 0.7764], ["O", 0.752, 0.9457, 0.0951], ["O", 0.1309, 0.1646, 0.0292], ["O", 0.0633, 0.7545, 0.3139], ["O", 0.2345, 0.6716, 0.859], ["Al", 0.9569, 0.6556, 0.3142], ["O", 0.4449, 0.5686, 0.2696], ["O", 0.9194, 0.9301, 0.7533], ["O", 0.2235, 0.5459, 0.3747], ["Zn", 0.4342, 0.0628, 0.1217], ["Zn", 0.1717, 0.4344, 0.6003], ["O", 0.0958, 0.947, 0.9396], ["Zn", 0.7223, 0.4915, 0.6725], ["Zn", 0.3992, 0.6632, 0.8888], ["Al", 0.7698, 0.7326, 0.6335], ["O", 0.0882, 0.9929, 0.1824], ["O", 0.9089, 0.7121, 0.6447], ["Al", 0.643, 0.9982, 0.0208], ["Zn", 0.7956, 0.9768, 0.4123], ["Al", 0.4243, 0.5204, 0.654], ["Zn", 0.1842, 0.2126, 0.5692], ["Zn", 0.9934, 0.6069, 0.5784], ["O", 0.873, 0.9682, 0.2828], ["O", 0.3919, 0.9689, 0.7632], ["Zn", 0.7064, 0.9235, 0.8141], ["Al", 0.5227, 0.8635, 0.2392], ["O", 0.3621, 0.8269, 0.9349], ["Zn", 0.5507, 0.3356, 0.7558], ["Al", 0.8648, 0.1152, 0.9284], ["Al", 0.4304, 0.9308, 0.6337], ["O", 0.2572, 0.1504, 0.2855], ["Zn", 0.4984, 0.424, 0.2785], ["O", 0.2985, 0.9855, 0.1352], ["Zn", 0.347, 0.8524, 0.0871], ["O", 0.2943, 0.4883, 0.7024], ["O", 0.5269, 0.1767, 0.7602], ["Al", 0.2332, 0.4083, 0.3613], ["O", 0.442, 0.5759, 0.0229], ["O", 0.7279, 0.1929, 0.2063], ["O", 0.0751, 0.1476, 0.4601], ["O", 0.6407, 0.2335, 0.5768], ["O", 0.7065, 0.7853, 0.7484], ["O", 0.2209, 0.9445, 0.3583], ["Zn", 0.9613, 0.8549, 0.6238], ["O", 0.4488, 0.5828, 0.5296], ["Al", 0.0655, 0.0359, 0.0471], ["Zn", 0.8195, 0.0649, 0.17], ["Zn", 0.8192, 0.3074, 0.2219], ["Al", 0.5954, 0.114, 0.6493], ["Al", 0.0426, 0.9861, 0.8012], ["O", 0.3971, 0.0671, 0.9606], ["O", 0.8517, 0.2574, 0.9424], ["Zn", 0.0073, 0.2102, 0.7253], ["Al", 0.2163, 0.0193, 0.2423], ["O", 0.3295, 0.2403, 0.8545], ["O", 0.6801, 0.6189, 0.6212], ["O", 0.7176, 0.5686, 0.399], ["O", 0.8955, 0.9892, 0.5301], ["O", 0.174, 0.4704, 0.8881], ["Zn", 0.263, 0.148, 0.962], ["Zn", 0.5029, 0.1882, 0.918], ["O", 0.4527, 0.9324, 0.3489], ["O", 0.1581, 0.9055, 0.7486], ["O", 0.4319, 0.7672, 0.178], ["Zn", 0.7671, 0.842, 0.2012], ["Al", 0.4375, 0.9449, 0.8927], ["Al", 0.998, 0.4235, 0.2462], ["Zn", 0.2246, 0.3412, 0.8123], ["O", 0.5709, 0.3641, 0.1476], ["O", 0.3137, 0.9081, 0.5574], ["O", 0.2949, 0.7531, 0.3993], ["Zn", 0.9999, 0.8892, 0.2614], ["Zn", 0.517, 0.0626, 0.4214], ["O", 0.8038, 0.4109, 0.5517], ["O", 0.1161, 0.3604, 0.2913], ["Al", 0.0247, 0.0392, 0.5288], ["O", 0.541, 0.9515, 0.1284], ["Zn", 0.3641, 0.6162, 0.4027], ["O", 0.4733, 0.605, 0.7628], ["O", 0.2682, 0.1022, 0.6297], ["Zn", 0.6411, 0.9078, 0.5554], ["Zn", 0.8422, 0.0454, 0.673], ["O", 0.9371, 0.5815, 0.4387], ["O", 0.4788, 0.1738, 0.2224], ["O", 0.4509, 0.2084, 0.4382], ["Zn", 0.7266, 0.7216, 0.3807], ["O", 0.0683, 0.0659, 0.6629], ["Zn", 0.2106, 0.8346, 0.8725], ["O", 0.9312, 0.091, 0.0566], ["Zn", 0.9943, 0.2505, 0.0335], ["Al", 0.2009, 0.9734, 0.6305], ["O", 0.8659, 0.2004, 0.6568], ["O", 0.0215, 0.5612, 0.2287], ["Zn", 0.3695, 0.1336, 0.7374], ["Zn", 0.2164, 0.5636, 0.9991], ["O", 0.8495, 0.7311, 0.272], ["O", 0.6597, 0.0206, 0.4483], ["O", 0.6395, 0.8049, 0.2839], ["O", 0.0947, 0.9086, 0.5372], ["O", 0.8779, 0.4036, 0.3271], ["O", 0.1026, 0.5586, 0.6671], ["O", 0.7528, 0.805, 0.5123], ["O", 0.9835, 0.1128, 0.8487], ["Al", 0.5972, 0.2227, 0.1556], ["Al", 0.5293, 0.3067, 0.5093], ["O", 0.5957, 0.1429, 0.0363], ["Zn", 0.723, 0.3143, 0.9034], ["Al", 0.8259, 0.4853, 0.4309], ["O", 0.349, 0.3567, 0.298], ["O", 0.5741, 0.9302, 0.9122], ["Al", 0.7678, 0.2912, 0.6216], ["O", 0.4908, 0.0481, 0.5833], ["Zn", 0.5695, 0.7142, 0.7083], ["O", 0.7476, 0.0438, 0.9093]]}, "structure_after_r2scan": {"lattice_angstrom": [[12.513, 0.158, 0.089], [0.158, 12.36, -0.262], [0.089, -0.262, 12.265]], "sites_fractional": [["Zn", 0.5886, 0.5451, 0.4704], ["Al", 0.3965, 0.6315, 0.1547], ["O", 0.5694, 0.344, 0.9138], ["O", 0.2091, 0.3387, 0.4868], ["O", 0.7151, 0.3668, 0.7432], ["O", 0.1169, 0.3104, 0.6988], ["Zn", 0.1244, 0.2207, 0.3509], ["Zn", 0.1698, 0.6247, 0.2643], ["Al", 0.3805, 0.2211, 0.323], ["O", 0.5229, 0.8255, 0.6073], ["O", 0.4888, 0.3938, 0.631], ["Al", 0.3377, 0.8829, 0.4102], ["O", 0.6907, 0.0172, 0.6768], ["Zn", 0.5163, 0.4429, 0.0301], ["O", 0.2538, 0.6338, 0.1328], ["O", 0.9534, 0.3496, 0.1273], ["Zn", 0.1532, 0.8126, 0.4242], ["O", 0.5705, 0.3946, 0.4149], ["Al", 0.1909, 0.5689, 0.7778], ["O", 0.7495, 0.9418, 0.0974], ["O", 0.1319, 0.1635, 0.0341], ["O", 0.0569, 0.755, 0.3181], ["O", 0.2328, 0.6781, 0.8649], ["Al", 0.9559, 0.6534, 0.3123], ["O", 0.4389, 0.5664, 0.2685], ["O", 0.9246, 0.9374, 0.7574], ["O", 0.2186, 0.5453, 0.3865], ["Zn", 0.4367, 0.0668, 0.1235], ["Zn", 0.1701, 0.434, 0.605], ["O", 0.0932, 0.9476, 0.9425], ["Zn", 0.7238, 0.4953, 0.6715], ["Zn", 0.3982, 0.6684, 0.8903], ["Al", 0.7709, 0.7334, 0.6215], ["O", 0.0916, 0.999, 0.1885], ["O", 0.9087, 0.7168, 0.6362], ["Al", 0.643, 0.9926, 0.0222], ["Zn", 0.7995, 0.956, 0.417], ["Al", 0.4231, 0.5256, 0.654], ["Zn", 0.1793, 0.2108, 0.5735], ["Zn", 0.9959, 0.6048, 0.5735], ["O", 0.8734, 0.9569, 0.2804], ["O", 0.395, 0.9729, 0.7611], ["Zn", 0.706, 0.9254, 0.8091], ["Al", 0.5253, 0.8597, 0.2365], ["O", 0.3655, 0.8325, 0.9313], ["Zn", 0.5462, 0.3403, 0.7591], ["Al", 0.8612, 0.113, 0.9359], ["Al", 0.4322, 0.9311, 0.6291], ["O", 0.2604, 0.1515, 0.2973], ["Zn", 0.4945, 0.423, 0.2826], ["O", 0.301, 0.9928, 0.133], ["Zn", 0.3613, 0.8593, 0.0869], ["O", 0.2929, 0.4983, 0.6985], ["O", 0.5243, 0.1799, 0.7595], ["Al", 0.2292, 0.4073, 0.3641], ["O", 0.4354, 0.5745, 0.0207], ["O", 0.731, 0.1962, 0.208], ["O", 0.0708, 0.1449, 0.463], ["O", 0.6409, 0.2329, 0.5772], ["O", 0.7069, 0.7872, 0.74], ["O", 0.2222, 0.9421, 0.3555], ["Zn", 0.9662, 0.8553, 0.6266], ["O", 0.4498, 0.583, 0.5291], ["Al", 0.0657, 0.039, 0.0539], ["Zn", 0.8175, 0.06, 0.1761], ["Zn", 0.8269, 0.3058, 0.203], ["Al", 0.5954, 0.1147, 0.6464], ["Al", 0.046, 0.9933, 0.8048], ["O", 0.4018, 0.0744, 0.9612], ["O", 0.8388, 0.2548, 0.9533], ["Zn", 0.0013, 0.2141, 0.7283], ["Al", 0.2199, 0.0229, 0.2456], ["O", 0.3158, 0.2421, 0.8557], ["O", 0.6834, 0.6189, 0.6119], ["O", 0.7162, 0.5592, 0.3904], ["O", 0.8995, 0.9834, 0.5322], ["O", 0.1692, 0.4798, 0.8879], ["Zn", 0.2645, 0.1497, 0.9664], ["Zn", 0.5173, 0.1811, 0.9183], ["O", 0.4533, 0.9298, 0.3484], ["O", 0.1646, 0.9143, 0.7517], ["O", 0.4331, 0.7656, 0.1773], ["Zn", 0.7733, 0.8358, 0.1979], ["Al", 0.4392, 0.9479, 0.8899], ["Al", 0.0024, 0.4204, 0.2411], ["Zn", 0.2102, 0.3415, 0.8199], ["O", 0.5667, 0.3614, 0.1482], ["O", 0.3164, 0.9063, 0.5548], ["O", 0.2947, 0.7504, 0.391], ["Zn", 0.0096, 0.893, 0.2621], ["Zn", 0.5209, 0.0618, 0.4174], ["O", 0.8023, 0.4074, 0.5472], ["O", 0.1184, 0.3572, 0.2885], ["Al", 0.0247, 0.038, 0.5319], ["O", 0.537, 0.9452, 0.125], ["Zn", 0.3606, 0.6122, 0.4077], ["O", 0.4753, 0.6121, 0.7614], ["O", 0.2674, 0.1029, 0.63], ["Zn", 0.6376, 0.9066, 0.5459], ["Zn", 0.8407, 0.0456, 0.6759], ["O", 0.932, 0.5802, 0.4359], ["O", 0.4835, 0.1733, 0.231], ["O", 0.4513, 0.2085, 0.4461], ["Zn", 0.7227, 0.7098, 0.3673], ["O", 0.067, 0.0702, 0.6669], ["Zn", 0.2093, 0.8406, 0.8772], ["O", 0.9296, 0.0897, 0.0624], ["Zn", 0.9969, 0.2479, 0.0191], ["Al", 0.2038, 0.9746, 0.6307], ["O", 0.8625, 0.201, 0.6606], ["O", 0.0285, 0.5571, 0.229], ["Zn", 0.3674, 0.1372, 0.739], ["Zn", 0.2158, 0.572, 0.0005], ["O", 0.8465, 0.7168, 0.2611], ["O", 0.6627, 0.0153, 0.4393], ["O", 0.6418, 0.7998, 0.2755], ["O", 0.099, 0.9087, 0.5404], ["O", 0.884, 0.3973, 0.3208], ["O", 0.0975, 0.5621, 0.671], ["O", 0.753, 0.8026, 0.4998], ["O", 0.9841, 0.123, 0.8583], ["Al", 0.5995, 0.2223, 0.162], ["Al", 0.5311, 0.3075, 0.5114], ["O", 0.5958, 0.1364, 0.0428], ["Zn", 0.7218, 0.3179, 0.8976], ["Al", 0.8264, 0.4802, 0.4262], ["O", 0.3493, 0.3567, 0.3054], ["O", 0.5747, 0.9312, 0.9082], ["Al", 0.7664, 0.2916, 0.6193], ["O", 0.4943, 0.0452, 0.5807], ["Zn", 0.5704, 0.7167, 0.7028], ["O", 0.7489, 0.0393, 0.9119]]}, "run_times": ["r²SCAN and HSE06 on the channel's crystal in our DFT code (8 atoms): 120 s on 16 vCPUs (Intel Xeon).", "melt, quench and vibrations of the glass with PET-MAD, 6 runs (132 atoms): 1,769 to 4,527 s each on 4 vCPUs (AMD EPYC, Intel Xeon).", "r²SCAN relaxation of the glass in our DFT code, 6 runs (132 atoms): 262 to 813 s each on 16 vCPUs (Intel Xeon).", "levels of the glass in our DFT code, once with HSE06 and twice with dielectric-dependent PBE0, 6 runs (132 atoms): 365 to 1,210 s each on 16 vCPUs (AMD EPYC, Intel Xeon).", "melt and quench of the insulator on the channel with PET-MAD, 10 runs (258 atoms): 641 to 1,588 s each on 16 vCPUs (AMD EPYC, Intel Xeon).", "r²SCAN relaxation of the stack in our DFT code, 10 runs (258 atoms): 166 to 544 s each on 16 vCPUs (AMD EPYC, Intel Xeon)."]}